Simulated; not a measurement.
{"material": "amorphous Al₀.₆Ca₀.₄O₀.₇₉N₀.₃₄ on Si", "family": "amorphous insulators on silicon, germanium and other cubic channels", "design": {"channel": "Si", "host": "Al", "guest": "Ca", "share": 0.4, "nitrogen": 0.3}, "what": "band alignment of amorphous Al₀.₆Ca₀.₄O₀.₇₉N₀.₃₄ and Si(001), as the mean of 10 stacks", "method": "A stack is periodic, with two abrupt interfaces on Si(001), and has no native oxide, interlayer or hydrogen. No fixed charge is added. The insulator has just enough extra anions to take the electrons of the faces' cut bonds. The insulator was melted and quenched between the faces by the learned potential PET-MAD, with every mass set to 25 u, under restraints that keep the channel whole, its back bonds free of anions, the anions apart and the film unpolarised. Then r²SCAN relaxed it for up to about eight steps at one k-point, with the channel's inner planes held, and lined up the two sides by the potentials at their atoms. The insulator's edges are medians over 6 cells of the glass alone, which PET-MAD quenched and r²SCAN relaxed. They are from PBE0 with 1/ε∞ of exact exchange, in one snapshot of PET-MAD's zero-point and 300 K vibrations. The channel's edges are HSE06's at r²SCAN's lattice, with the valence edge raised as spin–orbit coupling raises r²SCAN's. The code is our DFT code, but for the channel's lattice and spin–orbit shift and the glass's ε∞, which are VASP's. VASP is version 6.6.1, in our patched build r9 for the channel, and our patched build r10 for the permittivity. Stacks and cells of the glass are tested by their structures, with limits of our own, and those that fail are left out of the means. A stack fails if no chain of bonds leads through its insulator, if it holds a molecule of N₂, or if it partly crystallised. A cell of the glass fails for either of the last two reasons, and also counts as partly crystallised if neighbouring cations' bond-order vectors q₆ overlap by over 0.5 on average. One with a bond between two anions is also run in r²SCAN on 2×2×2 k-points, and fails unless it has a gap of at least 0.5 eV there. Any that fail several tests are counted under only one. The method's own check against measurements was made without these tests. PET-MAD gives forces in two ways, as the gradient of its energy and by a quicker direct prediction, which needn't agree with it. The glass alone was quenched with the gradient. The stacks, and the glasses in the method's own check against measurements, were quenched with the direct forces. On average, the middles of the stacks' films are 90% as dense as the glass. In 1 of the 10 stacks that count, the potential bends inside the channel as if that had lost electrons to the film. The optical permittivity is from r²SCAN in VASP.", "check_against_measurements": {"summary": "This method failed its check, against internal photoemission from one group on 12 channels and photoemission from seven groups on silicon. Between channels, a change in the insulator's conduction edge over the channel's valence edge was 0.68 eV off (root mean square), where 0.5 was allowed and predicting no change gives 0.70. A change of insulator was 0.69 eV off for electrons, against 0.64, and 0.87 for holes, against 0.92. Without silica, both were about twice as far off as predicting no change. Against internal photoemission, the conduction edges of insulators other than silica lay 0.5 eV too low on silicon, on average, and 0.5 eV too high on germanium. Barriers for holes were 0.7 eV too high on average, and Al₂O₃'s and HfO₂'s on silicon 0.9 to 2.3 eV too high. Nine of the alloy channels weren't compared, SiGe among them. The channel's gap, which the barrier for electrons subtracts, is unchecked, as are the density, the permittivity and the bonds.", "properties": {}}, "caveats": ["The potential feels no long-range field, and it sets where the ions near the interface end up, and so the interface's dipole. Melting eight pairs again in r²SCAN moved their mean barriers by up to 0.7 eV, and the standard errors leave that out.", "A stack has a gap if r²SCAN gives it over 0.3 eV at its one k-point. The others are averaged in, and the mean is unsound if they are the majority.", "By our own rule, a cell is partly crystallised if its cations' strongest Bragg peak is over half a perfect crystal's. Glassy ones have 0.15 to 0.4 of it, and some lie between.", "The hybrid's gaps of these glasses can miss those of real films by about 2 eV either way. Silica's is 9.9 eV against a measured 8.9 (Afanas'ev and Stesmans, 2000)."], "why_null": "On silicon, melts by this potential put the conduction edges of Al₂O₃, AlN and ZrO₂ 0.9 to 1.7 eV below those from internal photoemission, so such melts' barriers are left null where the cations are mostly Al or mostly Zr.", "against_photoemission": "This very pair wasn't compared. In the check's Al₂O₃ on Si, the insulator's conduction edge over the channel's valence edge is 1.37 eV below the median of 4 series of measurements (whose values span 0.6 eV), and the barrier for holes is 1.87 eV above the median of 6 series of measurements (whose values span 1.0 eV). Nitrogen moves the valence edge, and this design may miss by another amount.", "percent_of_stacks_with_a_gap": 60.0, "channel_gap_ev": 1.117, "values": {"electron_barrier_ev": null, "hole_barrier_ev": null, "insulator_gap_ev": 4.52, "density_g_cm3": 2.891, "optical_permittivity": 3.334}, "standard_errors_of_sampling": {"electron_barrier_ev": null, "hole_barrier_ev": null, "insulator_gap_ev": 0.062, "density_g_cm3": 0.019, "optical_permittivity": 0.025}, "standard_deviation_between_stacks_ev": 0.614, "with_the_glass_edges_from": {"r2scan": {"electron_barrier_ev": null, "hole_barrier_ev": null}, "hse06": {"electron_barrier_ev": null, "hole_barrier_ev": null}, "dielectric_dependent_pbe0_at_rest": {"electron_barrier_ev": null, "hole_barrier_ev": null}}, "tests_of_the_structures": {"stacks": {"calculated": 10, "passed": 10}, "cells_of_the_glass": {"calculated": 6, "passed": 6}}, "definitions": "The barrier for holes is the channel's valence edge less the insulator's, and that for electrons is the insulator's conduction edge less the channel's. By our own rule, the glass's valence edge passes over one filled level for every 20 anions, which in oxides usually puts it 0.2 to 0.7 eV under the highest, and with nitrogen can put it further. Its conduction edge passes over up to as many empty levels that are spread over fewer than ten atoms.", "run_times": ["r²SCAN and HSE06 on the channel's crystal in our DFT code (8 atoms): 26 s on 16 vCPUs (Intel Xeon).", "melt and quench of the insulator on the channel with PET-MAD, 10 runs (240 atoms): 596 to 2,521 s each on 16 vCPUs (AMD EPYC, Intel Xeon).", "r²SCAN relaxation of the stack in our DFT code, 10 runs (240 atoms): 106 to 427 s each on 16 vCPUs (AMD EPYC, Intel Xeon).", "melt, quench and vibrations of the glass with PET-MAD, on its energy's gradient, 6 runs (128 atoms): 3,651 to 4,093 s each on 4 vCPUs (AMD EPYC).", "r²SCAN relaxation of the glass in our DFT code, 6 runs (128 atoms): 121 to 482 s each on 16 vCPUs (AMD EPYC, Intel Xeon).", "levels of the glass in our DFT code, once with HSE06 and twice with dielectric-dependent PBE0, 6 runs (128 atoms): 269 to 645 s each on 16 vCPUs (AMD EPYC, Intel Xeon)."]}